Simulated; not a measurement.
{"formula": "Y3ScAg2", "space_group": "P4/mmm", "property": "altermagnetism and spin splitting", "method": {"name": "r²SCAN", "program": "dft", "known_error": "Its classing of a given order agreed with a second analysis for all 137 antiferromagnets in our tests, so it is as sure as the calculated order and structure."}, "notes": ["The remaining notes are on the crystal's structure and ground state.", "r²SCAN can give a metal moments that are too large, or that the real one lacks, and can choose the wrong order."], "values": {"is_altermagnet": false, "largest_spin_moment_within_a_sphere_μB": 0.75}, "structure": {"cell": {"a": 3.59, "c": 12.049}, "sites": [["Y", "1a", 0, 0, 0], ["Y", "2g", 0, 0, 0.3041], ["Sc", "1d", 0.5, 0.5, 0.5], ["Ag", "2h", 0.5, 0.5, 0.1554]], "relaxed_in": "r²SCAN", "starting_structure": "a calculated one from the Alexandria database"}, "ground_state": {"method": "r²SCAN", "program": "dft", "energy_above_hull_meV_per_atom": 35, "magnetic_order": "antiferromagnetic"}, "notes_on_the_results": {"notes": ["In the calculated order, spins are parallel out to 11.35 Å, and opposed in all of the Sc–Sc pairs at 12.05 Å and in all at 12.57 Å. The real crystal's pattern can be another.", "It isn't an altermagnet, since a translation takes one spin's atoms to the other's, which makes the two spins' bands the same at every k-point. None of the orders that were searched is one."]}}